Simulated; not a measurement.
{"title": "A matched pair for the selective deposition of Ru: Ru(tmm)(CO)₃, with SiMe(NMe₂)₃ as the inhibitor, on TiN(100) and on SiO₂", "precursor": "Ru(tmm)(CO)₃ [tricarbonyl(trimethylenemethane)ruthenium]", "inhibitor": "SiMe(NMe₂)₃ [tris(dimethylamino)(methyl)silane]", "series": ["Selective deposition: Ru(tmm)(CO)₃ [tricarbonyl(trimethylenemethane)ruthenium], after each inhibitor, on two surfaces. The first is bare TiN(100), and the second is amorphous SiO₂ with 4.1 OH per nm²"], "method": "Plane-wave PAW DFT, on periodic slabs. Learned potentials quenched any glass and proposed the poses and paths, and r²SCAN+rVV10 refined the lowest, so it gives the structures, bond lengths and charges. The other functionals' energies are single points on those structures, with hybrids only where the slab has a gap. A lower pose or path may exist, and only a few sorts of first reaction were searched. On a layer those were up to three sorts at what is left of the surface, and one attack on the inhibitor.", "known_errors": "Such calculations failed our test of whether they predict a measured selectivity. A kinetic rule, which we fixed beforehand, turned their energies into a call of growth on one surface, on the other, or with no selectivity. It was right for 22 of 50 published cases (44%), where always saying “no selectivity” is right for 25. Of the 25 selective cases it got 6 and had 3 backwards, and it called 9 of the other 25 selective. Where all the functionals agreed it was right for 19 of 38. On 24 further cases it got 11, as does that same guess. This tests the slabs, the energies and that rule together, and says nothing of any one energy's accuracy. The simpler comparisons of rates that are given here weren't tested themselves, and neither they nor the methods' agreement should be read as a forecast of whether or where a film grows. Each surface is one small, ideal patch, which is taken to stay as it is. A rate is that of the most reactive site that was found, however scarce, so a face with few such sites can seem as reactive as one with many. Steps, grain boundaries, dirt, later reactions, the precursor's decomposition in the gas and the growth of nuclei are left out, so a ratio of first steps' rates isn't a film's selectivity. This method's transition states missed our check against measurements: r²SCAN+rVV10 put 18 of 19, mostly of small molecules on silicon and metals, lower against the gas than experiments do, and was off by 0.38 eV on average (76% of their mean size, or 3.7 decades in a rate at 250 °C), and rev-vdW-DF2 by 0.30 eV (59%). A second check judged r²SCAN+rVV10's mean errors by pass marks that we fixed beforehand. Its measurements are mostly of small molecules, and its desorptions mostly of weakly bound ones, near 200 K. The 55 free-energy barriers to desorption from metals were 22% off, mostly too high, which passes, but is no better than guessing one value for all (rev-vdW-DF2 was 30% off, mostly too low, and misses). Without Au and Ag r²SCAN+rVV10's error is 32%, which would miss. The 31 on bare oxides and graphite were 18% off, which passes (rev-vdW-DF2 was 29% off, and misses). The 20 prefactors of desorption were 1.5 decades off, mostly too high, which only just passes, but is no better than guessing one value for all. The 16 free-energy barriers to a first reaction on metals were 26% off, mostly too low, which misses (rev-vdW-DF2 was 26% off, mostly too low, and misses). The 14 free-energy barriers to a layer's decomposition on metals were 51% off, mostly too high, which misses, and is no better than guessing one value for all (rev-vdW-DF2 was 50% off, and misses). The worst was four times too high, in a perfect layer that left its fragments no free site, and 3 more layers gave no value. The 10 chances that a precursor reacts at a collision were 4.2 decades off, too high in 8, which misses, and is no better than guessing one value for all (rev-vdW-DF2 was 4.0 decades off, too high in 8, and misses). About half of those references are our estimates from the dose that saturates a face, whereas the calculation is for its best site. The 12 chances that H₂ or CH₄ reacts at a collision with a metal were 1.6 decades off, too high in 12, which passes (rev-vdW-DF2 was 1.0 decades off, too high in 10, and passes). The 43 full layers' densities were 27% off, which misses. On metals the outcome was right for 42 of 43 molecules that react on heating, and 18 of 27 that leave whole, which misses. Another 5 of its slowest cases hadn't ended. No rate was checked for a precursor of Mo, Ru or Hf, on a native oxide, or for any precursor on a layer. The SiO₂ slab isn't in its lowest form. The values here count from the slab as it was prepared, unless they say otherwise.", "definitions": "Energies are electronic ones, in eV, with no zero-point term. A binding energy, a top and a reaction energy count from the surface and the molecule apart, and are negative where they lie lower. A reaction's top is its highest saddle, or what stands in for one, and its products may lie higher still. Its barrier is that top above the whole molecule's bound state, as it's given. No barrier was searched between that state and the gas or a path's start, so the desorption barrier is taken as the binding's size. A reaction's values are those of the site where its path was followed, and its product may lie lower at another. A table of the fastest reaction's rates takes each method's own fastest at each temperature. But on a layer each reaction's way in from the gas was followed too, and gives the top where it's the harder step. A layer's loss counts from the intact layer, with any co-reactant apart. It's that of one of the better-held molecules, so a weaker one may go sooner, and the last ones later. A method that has no value for it is given r²SCAN+rVV10's in the fates. Those and the uptakes are a freshly dosed layer's, before any co-reactant. A star marks what is bound to the surface, and ·H a molecule or ligand that has taken up a hydrogen.", "rates": {"about": "Rates are by transition-state theory, from each named method's energies on r²SCAN+rVV10's structures, with a value for each temperature. The spread is the range of the methods' logarithms. rev-vdW-DF2 and optB88-vdW are close kin, so their agreement shows little. Gases are ideal, with their translation, rigid rotation, symmetry number and spin. Calculated vibrations are r²SCAN+rVV10's harmonic ones, of the whole molecule and of the surface's light atoms that it engages. A small imaginary one counts as real, and any under 50 cm⁻¹ is raised to that. Estimated vibrations come from a rule of ours, which turns a gas's rigid motions into soft vibrations and is fitted to calculated ones, so their prefactors are only typical ones. On 919 calculated states, most of them outside that fit, it misses the free energy's thermal part by 12% on average (about 13-fold in a rate at 280 °C), and by far more with bulky ligands, so it's shifted to match a like calculated state where there is one. For a bulky precursor that is bonded or reacting on an insulator's layer, that shift instead comes from fits of ours to how tightly its structure is held, made on about 4,000 calculated states. With each face left out in turn, they miss those states' thermal part by 5% on average (about threefold in a rate at 250 °C). They're less sure in the most crowded states, and at a top that is no saddle. Every site is taken to cover 0.2 nm², to match the calculated one, to ignore its neighbours and to trap each molecule that strikes it while it's empty. Desorption follows from that by detailed balance. “At once” marks a constant over kT/h, about 10¹³ s⁻¹, where this theory fails and no spread is given. A reaction's rate is how fast an unreacted site is converted for good, if that were its only reaction. A product can fall back until its by-product leaves, or until a further step uses it up, which is assumed to take a second. Only the time that a site spends unreacted is counted, so a rate can exceed that step's. A layer's group that leaves as a molecule counts as lost only once it's in the gas. An H atom that splits off an arriving molecule on a metal is assumed not to return. The rate includes the wait for a molecule, so it can't exceed the collisions, and methods that all reach that limit may still differ on the barrier. Tunnelling, other conformers and a weakly bound molecule's free gliding are left out, so the spread isn't the whole error. These are single steps on an ideal face, and not rates of growth.", "celsius": [150, 250, 350], "pressures_Pa": {"precursor": 10, "inhibitor": 100}}, "surfaces": {"TiN(100)": {"is": "bare TiN(100)", "work_function_eV": {"r²SCAN+rVV10": 2.79}}, "SiO₂": {"is": "amorphous SiO₂ with 4.1 OH per nm²", "note": "This is one patch of 1.5 nm² of one glass, whose sites differ from each other and from other patches'. It has strained small rings, and hollows about 5 Å deep.", "its_form_here": "These are the values of another form of the surface, 0.02 eV below the prepared one in r²SCAN+rVV10, to which it relaxed once a molecule was taken off.", "slab's_band_edges_from_the_vacuum_eV": {"r²SCAN+rVV10": {"highest_filled": -7.92, "lowest_empty": -1.73}, "HSE06-D3(BJ)": {"highest_filled": -8.86, "lowest_empty": -1.55}}}}, "precursor_on_the_clean_surfaces": {"TiN(100)": {"whole_molecule": {"shortest_distances_Å": {"its C to the face's Ti": 2.13, "its O to the face's Ti": 2.13}, "its_most_stretched_bond": "C–O, by 8%", "bader_charge_of_the_bound_molecule_e": -1.15, "binding_energy_eV": {"r²SCAN+rVV10": -1.53, "rev-vdW-DF2": -1.04, "optB88-vdW": -1.26, "spread": "0.49 eV (32%)"}, "vibrations": "calculated", "desorption": {"log10_prefactor_per_second_at_250_C": 19.3, "log10_rate_constant_per_second": {"r²SCAN+rVV10": [1.7, 5.1, 7.4], "rev-vdW-DF2": [7.6, 9.9, 11.4], "optB88-vdW": [5.0, 7.8, 9.6], "spread": [5.9, 4.8, 4.0]}}}, "fastest_reaction_by_r²SCAN+rVV10_at_250_C": {"equation": "Ru(tmm)(CO)₃ → Ru(tmm)(CO)₂* + CO*", "doubts": ["Some of these results are doubtful; see the notes after them."], "sort": "scission of its Ru–CO bond", "lengths_at_its_top_Å": {"Ru–C, parting": 2.74}, "bader_charge_of_the_gas's_atoms_at_its_end_e": -1.15, "reaction_energy_eV": {"r²SCAN+rVV10": -1.75, "rev-vdW-DF2": -1.32, "optB88-vdW": -1.57, "spread": "0.43 eV (25%)"}, "vibrations": "calculated", "notes_on_the_results": {"doubts": ["By r²SCAN+rVV10 at 250 °C its product mostly falls back, so its rate rests on the assumed further step, and would be higher if that is quicker, as when its parts move apart on the metal or one of them desorbs.", "Its reaction energy is that of a lower form of the product, to which no way was calculated."]}}, "other_reactions": [{"equation": "Ru(tmm)(CO)₃ → RuC₇H₆O₃*, with new covalent bonds", "r²SCAN+rVV10": {"reaction_energy_eV": -1.32}, "notes_on_the_results": {"doubts": ["At 250 °C its product mostly falls back."]}}, {"equation": "Ru(tmm)(CO)₃ → C₇H₅O₃Ru* + H*, by C–H scission, with the H going to the face's N", "r²SCAN+rVV10": {"reaction_energy_eV": 0.11}, "notes_on_the_results": {"doubts": ["At 250 °C its product mostly falls back."]}}]}, "SiO₂": {"cell": "1.45 nm², 101 atoms before the gas, 1×1 k-points and 540 eV", "whole_molecule": {"shortest_distances_Å": {"its O to the face's H": 2.04}, "bader_charge_of_the_bound_molecule_e": 0.04, "binding_energy_eV": {"r²SCAN+rVV10": -0.86, "rev-vdW-DF2": -0.73, "optB88-vdW": -1.06, "HSE06-D3(BJ)": -0.93, "ωB97M-V": -0.89, "spread": "0.33 eV (38%)"}, "vibrations": "calculated", "desorption": {"log10_prefactor_per_second_at_250_C": 17.6, "log10_rate_constant_per_second": {"r²SCAN+rVV10": [8.8, 10.5, 11.6], "rev-vdW-DF2": [10.3, 12.7], "optB88-vdW": [6.3, 8.5, 9.9], "HSE06-D3(BJ)": [7.9, 9.8, 11.0], "ωB97M-V": [8.4, 10.2, 11.4]}}}, "fastest_reaction_by_r²SCAN+rVV10_at_250_C": {"equation": "O–H* + Ru(tmm)(CO)₃ → O–Ru(CO)₃(tmm·H)*", "doubts": ["Some of these results are doubtful; see the notes after them."], "sort": "addition of the face's O–H to its tmm ligand and its Ru", "lengths_at_its_top_Å": {"O–H, parting": 1.51, "H–C, forming": 1.3, "Ru–O, forming": 3.41}, "bader_charge_of_the_gas's_atoms_at_its_end_e": 0.73, "reaction_energy_eV": {"r²SCAN+rVV10": -1.23, "rev-vdW-DF2": -1.05, "optB88-vdW": -1.39, "HSE06-D3(BJ)": -1.19, "ωB97M-V": -1.33, "spread": "0.34 eV (28%)"}, "vibrations": "calculated", "log10_prefactor_per_second_at_250_C": 12.0, "notes_on_the_results": {"doubts": ["By r²SCAN+rVV10 at 250 °C its product mostly falls back, so its rate rests on the assumed further step, and would be higher if that is quicker.", "Its reaction energy is that of a lower form of the product, to which no way was calculated."]}}, "other_reactions": [{"equation": "Ru(tmm)(CO)₃ → Ru(tmm)(CO)₂* + CO", "doubts": ["Some of these results are doubtful; see the notes after them."], "r²SCAN+rVV10": {"reaction_energy_with_the_by_product_in_the_gas_eV": 0.93}, "notes_on_the_results": {"doubts": ["Its saddle is very loose, or another motion's."]}}]}}, "inhibitor_on_the_clean_surfaces": {"TiN(100)": {"whole_molecule": {"shortest_distances_Å": {"its N to the face's Ti": 2.57}, "its_most_stretched_bond": "Si–N, by 4%", "bader_charge_of_the_bound_molecule_e": -0.09, "binding_energy_eV": {"r²SCAN+rVV10": -1.31, "rev-vdW-DF2": -1.0, "optB88-vdW": -1.25, "spread": "0.31 eV (24%)"}, "vibrations": "calculated", "desorption": {"log10_prefactor_per_second_at_250_C": 21.2, "log10_rate_constant_per_second": {"r²SCAN+rVV10": [7.0, 9.8, 11.6], "rev-vdW-DF2": [10.8, "at once"], "optB88-vdW": [7.8, 10.4, 12.1]}}}, "fastest_reaction_by_r²SCAN+rVV10_at_250_C": {"equation": "SiMe(NMe₂)₃ → SiMe(NMe₂)₂* + NMe₂*", "doubts": ["Some of these results are doubtful; see the notes after them."], "sort": "scission of its Si–NMe₂ bond", "lengths_at_its_top_Å": {"Si–N, parting": 1.89}, "bader_charge_of_the_gas's_atoms_at_its_end_e": 0.13, "reaction_energy_eV": {"r²SCAN+rVV10": -1.24, "rev-vdW-DF2": -0.88, "optB88-vdW": -1.16, "spread": "0.36 eV (29%)"}, "vibrations": "calculated", "notes_on_the_results": {"doubts": ["By r²SCAN+rVV10 at 250 °C its product mostly falls back, so its rate rests on the assumed further step, and would be higher if that is quicker."]}}, "other_reactions": [{"equation": "SiMe(NMe₂)₃ → C₇H₂₀N₃Si* + H*, by C–H scission, with the H going to the face's N", "r²SCAN+rVV10": {"reaction_energy_eV": -0.41}, "notes_on_the_results": {"doubts": ["At 250 °C its product mostly falls back."]}}, {"equation": "SiMe(NMe₂)₃ → C₇H₂₀N₃Si* + H*, by C–H scission, on the face's metal atoms", "r²SCAN+rVV10": {"reaction_energy_eV": -0.93}}]}, "SiO₂": {"cell": "1.45 nm², 101 atoms before the gas, 1×1 k-points and 540 eV", "whole_molecule": {"shortest_distances_Å": {"its N to the face's H": 1.64}, "bader_charge_of_the_bound_molecule_e": 0.17, "binding_energy_eV": {"r²SCAN+rVV10": -1.27, "rev-vdW-DF2": -1.18, "optB88-vdW": -1.46, "HSE06-D3(BJ)": -1.28, "ωB97M-V": -1.21, "spread": "0.28 eV (22%)"}, "vibrations": "calculated", "desorption": {"log10_prefactor_per_second_at_250_C": 20.4, "log10_rate_constant_per_second": {"r²SCAN+rVV10": [6.4, 9.1, 10.9], "rev-vdW-DF2": [7.4, 9.9, 11.6], "optB88-vdW": [4.1, 7.2, 9.3], "HSE06-D3(BJ)": [6.3, 9.0, 10.8], "ωB97M-V": [7.1, 9.7, 11.4], "spread": [3.3, 2.7, 2.3]}}}, "fastest_reaction_by_r²SCAN+rVV10_at_250_C": {"equation": "O–H* + SiMe(NMe₂)₃ → O–SiMe(NMe₂)₂* + HNMe₂", "sort": "exchange of its NMe₂ with the face's O–H", "lengths_at_its_top_Å": {"O–H, parting": 2.11, "H–N, forming": 1.02, "Si–O, forming": 2.09}, "desorption_barrier_of_the_by_product_eV": {"r²SCAN+rVV10": 0.29, "rev-vdW-DF2": 0.19, "optB88-vdW": 0.32, "ωB97M-V": 0.32}, "vibrations": "calculated", "log10_prefactor_per_second_at_250_C": 12.1}, "other_reactions": [{"equation": "SiMe(NMe₂)₃ → SiC₇H₂₁N₃(H)*, with what it took from the face in brackets", "r²SCAN+rVV10": {"reaction_energy_eV": -1.45}, "notes_on_the_results": {"doubts": ["At 250 °C its product mostly falls back."]}}]}}, "inhibitor_layers": {"TiN(100)": {"form": "a layer of SiC₇H₂₀N₃ from SiMe(NMe₂)₃, held by C–Ti and N–Ti bonds (SiMe(NMe₂)₃ → SiC₇H₂₀N₃* + ½ H₂)", "doubts": ["Some of these results are doubtful; see the notes after them."], "molecules_in_the_cell": 2, "molecules_per_nm2": 1.1, "height_Å": 5.5, "bonds_to_the_face": {"C–Ti": {"for_each_molecule": 1.0, "mean_Å": 2.22}, "N–Ti": {"for_each_molecule": 2.0, "mean_Å": 2.45}}, "share_of_the_face_hidden_from_above": 0.67, "widest_opening_from_above_Å": 4.4, "widest_opening_with_one_missing_Å": 9.6, "energy_of_adding_the_first_eV": {"r²SCAN+rVV10": -0.92, "rev-vdW-DF2": -0.54, "optB88-vdW": -0.82, "spread": "0.38 eV (41%)"}, "notes_on_the_results": {"doubts": ["By r²SCAN+rVV10 this form wouldn't be taken up in 100 s at 100 Pa and then stay for a second, between 100 and 300 °C, so the layer may not form.", "The program warned of the cell with 1 molecule (density in vacuum).", "The program warned of the cell with 2 molecules (density in vacuum).", "The program warned of the cell with 3 molecules (density in vacuum)."]}}, "SiO₂": {"form": "a layer of SiC₅H₁₅N₂ from SiMe(NMe₂)₃, held by Si–O bonds, in place of some of the face's H (SiMe(NMe₂)₃ + H* → SiC₅H₁₅N₂* + C₂H₇N)", "molecules_in_the_cell": 2, "molecules_per_nm2": 1.4, "height_Å": 4.0, "bonds_to_the_face": {"Si–O": {"for_each_molecule": 1.0, "mean_Å": 1.65}}, "hydrogen_bonds": {"the face's O–H to its N": {"for_each_molecule": 0.5, "mean_Å": 1.71}}, "share_of_the_face_hidden_from_above": 0.59, "widest_opening_from_above_Å": 4.5, "widest_opening_with_one_missing_Å": 8.2, "face's_protons_left_in_the_cell": {"O–H": 4}, "energy_of_adding_the_first_eV": {"r²SCAN+rVV10": -1.49, "rev-vdW-DF2": -1.37, "optB88-vdW": -1.59, "HSE06-D3(BJ)": -1.5, "ωB97M-V": -1.46, "spread": "0.22 eV (15%)"}, "loss_by_heat": {"equation": "C₅H₁₅N₂Si* + H* → CH₄ + C₄H₁₂N₂Si*", "doubts": ["Some of these results are doubtful; see the notes after them."], "vibrations": "calculated", "log10_rate_per_molecule_per_second": {"r²SCAN+rVV10": [-18.8, -12.5, -8.3], "rev-vdW-DF2": [-11.1, -7.1], "optB88-vdW": [-16.6, -10.7, -6.8], "HSE06-D3(BJ)": [-20.6, -14.0, -9.5], "ωB97M-V": [-18.6, -12.3, -8.1]}, "notes_on_the_results": {"doubts": ["Its saddle is very loose, or another motion's."]}}}}, "precursor_on_a_full_layer": {"TiN(100)": "It wasn't calculated, since this layer isn't shown to stay at any of these temperatures, by any of the methods.", "SiO₂": {"cell": "1.45 nm², with 145 atoms in the slab and its layer, 1×1 k-points and a cutoff of 540 eV", "whole_molecule": {"shortest_distances_Å": {"its H to the face's Si": 2.98}, "height_of_its_Ru_above_the_undisturbed_layer's_highest_heavy_atom_Å": 0.8, "bader_charge_of_the_bound_molecule_e": -0.01, "binding_energy_eV": {"r²SCAN+rVV10": -0.64, "rev-vdW-DF2": -0.59, "optB88-vdW": -0.84, "HSE06-D3(BJ)": -0.69, "ωB97M-V": -0.69, "spread": "0.25 eV (39%)"}, "vibrations": "estimated", "desorption": {"log10_prefactor_per_second_at_250_C": 17.6, "log10_rate_constant_per_second": {"r²SCAN+rVV10": [11.3, 12.5, "at once"], "rev-vdW-DF2": [11.8, 12.9, "at once"], "optB88-vdW": [8.8, 10.5, 11.6], "HSE06-D3(BJ)": [10.6, 12.0], "ωB97M-V": [10.6, 12.0]}}}, "other_reactions": [{"equation": "Ru(tmm)(CO)₃ → Ru(tmm)(CO)₂* + CO", "r²SCAN+rVV10": {"reaction_energy_with_the_by_product_in_the_gas_eV": 0.98}}, {"equation": "[C₅H₁₅N₂Si]* + Ru(tmm)(CO)₃ → [C₅H₁₅N₂Si]Ru(tmm)(CO)₂* + CO, where the inhibitor's group is in square brackets", "doubts": ["Some of these results are doubtful; see the notes after them."], "r²SCAN+rVV10": {"reaction_energy_with_the_by_product_in_the_gas_eV": 0.9}, "notes_on_the_results": {"doubts": ["Its saddle wasn't followed down to the reactants and the products.", "The search took the layer to a lower form. Relaxed alone in r²SCAN+rVV10, it lies 0.10 eV lower for the reaction's top, 0.10 eV lower for the products on the surface and 0.10 eV lower for the surface without what leaves, and those energies count from it. No barrier to the layer's change was calculated."]}}]}}, "precursor_on_a_layer_with_one_molecule_missing": {"TiN(100)": "It wasn't calculated, since this layer isn't shown to stay at any of these temperatures, by any of the methods."}, "comparison": {"about": "These are calculated steps on ideal slabs, and no forecast of whether or where a film grows, even where the methods agree. A rule that we built on such steps called 22 of 50 published cases of selective deposition rightly (44%), where always saying “no selectivity” gets 25. What follows comes from the same states as the rates above. The precursor's uptake is how often an empty site gains it for at least a second. Where the bound molecule stays that long, every collision is assumed to count, less any that a calculated saddle before that state turns back. Otherwise it's the collisions times the chance of its likeliest reaction that leaves its central atom there. It has a range where a product can fall back or carry that atom off, or where the whole molecule, if it ignored its neighbours, would fill most sites but leaves within a second, as the further step that uses that state up takes a second or no time. Where r²SCAN+rVV10 has a by-product leave within that second, its calculated exit is the further step, and gives no range. By our own criterion the inhibitor stays where a lone molecule takes the layer's form within 100 s at 100 Pa, and then can't return to the gas within a second. A form that loses an H to a metal, or an acidic one to a bare metallic nitride's N or a metal's adsorbed O (whose hop to the metal is assumed), stays instead unless it's over 0.2 eV uphill in free energy, with that H adsorbed or gone as H₂ at 0.1 Pa, and always where we lack the H's energy. The layer is then taken to be complete, unless heat removes one of its molecules, or takes one over the top of a scission on a metal (other than a β hydrogen's), within a second, which may only thin it, and the precursor then has no rate. Nor has it where a form that wouldn't last crosses such a top, or loses one of two fragments other than H, sooner than it returns to the gas. Otherwise, where no form stays the surface is taken to be clean, though a few molecules may still break there, and where only another form does, whose layer wasn't calculated, the precursor has no rate. A layer is full by our own cut-off on what a further molecule gains, and a missing molecule's site is as it was before the inhibitor came. Further bonds, cross-links and reactions of a molecule's leftover ligands are left out, and only a few sorts of loss were searched. A form that has given off a by-product is assumed not to return, though on a hydroxylated oxide it might, by taking a neighbouring OH's proton.", "the_inhibitor's_fate": {"TiN(100)": {"r²SCAN+rVV10": ["reacts too slowly to stay", "reacts too slowly to stay", "reacts too slowly to stay"], "rev-vdW-DF2": ["reacts too slowly to stay", "doesn't stay", "doesn't stay"], "optB88-vdW": ["reacts too slowly to stay", "reacts too slowly to stay", "doesn't stay"]}, "SiO₂": {"r²SCAN+rVV10": ["stays", "stays", "stays"], "rev-vdW-DF2": ["stays", "stays", "stays"], "optB88-vdW": ["stays", "stays", "stays"], "HSE06-D3(BJ)": ["stays", "stays", "stays"], "ωB97M-V": ["stays", "stays", "stays"]}}, "log10_of_the_precursor's_uptake_on_TiN(100)_over_that_on_SiO₂": {"without the inhibitor": {"r²SCAN+rVV10": [7.6, "6.8 to 8.0", "3.2 to 9.5"], "rev-vdW-DF2": ["5.3 to 7.1", "2.6 to 7.3", "0.3 to 8.0"], "optB88-vdW": [4.2, "1.8 to 5.7", "-0.4 to 6.8"], "spread": [3.4, 5.0, 3.6]}}, "at_250_C": {"the inhibitor": "By r²SCAN+rVV10, on TiN(100) the inhibitor reacts too slowly to stay, and on SiO₂ it stays. On SiO₂ one more molecule would still lower the free energy, by up to 0.8 eV, so a real layer may be denser, and may block better. On SiO₂ each of its molecules keeps a reactive group on its Si, whose further reactions are left out. On SiO₂ no rate is given for the layer's loss by H₂.", "without the inhibitor": "By r²SCAN+rVV10, on TiN(100) the precursor is taken up by reacting (Ru(tmm)(CO)₃ → Ru(tmm)(CO)₂* + CO*), at about 10^3 s⁻¹, or at about 10^4 s⁻¹ if the product of another path (Ru(tmm)(CO)₃ → RuC₇H₆O₃*, with new covalent bonds), which can fall back, is used up at once. On SiO₂ the precursor is taken up by reacting (O–H* + Ru(tmm)(CO)₃ → O–Ru(CO)₃(tmm·H)*), at about 10^-4 s⁻¹. Its calculated uptake is at least tenfold faster on TiN(100) by all 3 methods."}}, "run_times": {"about": "Measured hours of all the calculations that this pair draws on, most of which other records share. A card is a GPU.", "programs": ["dft", "dft", "PET-MAD-S 1.6.0", "simple-dftd3 1.7"], "r²SCAN+rVV10": {"core_hours": 1560.43}, "rev-vdW-DF2": {"core_hours": 107.61}, "optB88-vdW": {"core_hours": 106.16}, "HSE06-D3(BJ)": {"core_hours": 70.14, "card_hours": 0.06}, "ωB97M-V": {"core_hours": 244.28, "card_hours": 0.13}, "searches, and other runs": {"core_hours": 548.26, "card_hours": 0.23}}}